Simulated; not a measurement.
{"formula": "Y2NiIr3Si4", "space_group": "P-4m2", "property": "plasma frequency and Fermi velocity", "method": {"name": "r²SCAN", "program": "The DFT code and BoltzTraP2 26.3.1", "known_error": "In our tests on 28 metals, its plasma frequencies missed the measured ones by 13% in the median and were mostly too high, most of all in the magnets Fe and FeSn, at 1.7 and 2.6 times the measured."}, "notes": ["BoltzTraP2 interpolated the bands from 315 irreducible k-points. The sums over the Fermi surface are at 300 K, without spin–orbit coupling. The plasma frequency is Drude's, unscreened. All electrons are taken to have one mean free path λ, which isn't calculated. Correlations that make electrons heavier are left out.", "These are the figures of the magnetic order that is given, and can change much with that order."], "caution": "The crystal's structure or ground state is in some doubt; see the notes after the results.", "values": {"plasma_frequency_eV": 4.14, "rms_fermi_velocity_1e5_m_per_s": 4.78, "resistivity_times_mean_free_path_1e-16_ohm_m2": 14.8, "lowest_plasma_frequency_eV": 2.42, "highest_plasma_frequency_eV": 4.77, "resistivity_times_mean_free_path_along_best_axis_1e-16_ohm_m2": 11.3, "resistivity_times_mean_free_path_along_worst_axis_1e-16_ohm_m2": 38.7, "spin_polarisation_of_current_percent": 13}, "structure": {"cell": {"a": 4.061, "c": 9.877}, "sites": [["Y", "2g", 0, 0.5, 0.2513], ["Ni", "1a", 0, 0, 0], ["Ir", "1b", 0.5, 0.5, 0], ["Ir", "2g", 0, 0.5, 0.6309], ["Si", "1c", 0.5, 0.5, 0.5], ["Si", "1d", 0, 0, 0.5], ["Si", "2g", 0, 0.5, 0.8713]], "relaxed_in": "r²SCAN", "starting_structure": "a calculated one from the Alexandria database"}, "ground_state": {"method": "r²SCAN", "program": "dft", "energy_above_hull_meV_per_atom": 62, "magnetic_order": "ferromagnetic", "kind_of_order_is_decided_in_this_method": false}, "notes_on_the_results": {"notes": ["The plasma frequency is 4.77 eV in the ab plane and 2.42 along c, with a root mean square of 4.14.", "The resistivity times λ is 11.3 × 10⁻¹⁶ Ω m² in the ab plane and 38.7 along c, with a harmonic mean of 14.8.", "The mean plasma frequency is 3.11 eV for the majority spin and 2.73 eV for the minority spin, which add in squares. In these sums the two spins have 0.25 and 0.22 states per eV and atom, with root-mean-square velocities of 4.91 and 4.63 × 10⁵ m/s. With one relaxation time, the current's spin polarisation is 13%, in favour of the majority spin.", "The remaining notes are on the crystal's structure and ground state.", "The magnetic order is undecided, since the lowest states are too close to rank with confidence. DFT often gives a metal weak moments that the real one lacks, so this one's may not be real."]}, "run_times": {"this_property": ["r²SCAN single point with band energies, 5 runs (10 atoms, 576 k-points, spin-polarised): from 17 s (bands at 56 k-points) to 86 s (bands at 315 k-points) on 16 vCPUs, summing to 3.5 min.", "BoltzTraP2, band interpolation and Boltzmann transport, 3 runs (10 atoms): from 7 s (15 bands, 56 irreducible k-points) to 7 s (15 bands, 315 irreducible k-points) on 4 vCPUs (AMD EPYC), summing to 21 s.", "Together these used 58 vCPU-minutes."]}}